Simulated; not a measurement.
{"formula": "AlCrRhO6", "space_group": "P4_2nm", "property": "electronic permittivity and Born charges", "method": {"name": "HSE06 perturbation theory, with the ions held, on the structure from r²SCAN, in its magnetic order", "program": "dft", "known_error": "In our tests of HSE06 on 15 magnetic insulators, beside four in which it gave no value or didn't finish, the electronic permittivity was typically 6% from the measured one, and no crystal's mean error was much over 10%, except in two compounds of Eu, whose values were 20 and 51% too high, but no tested crystal had a moment on a 4d or 5d metal."}, "notes": ["HSE06, or a U, can also open a gap in a crystal that is really a metal, and an insulator's response then doesn't apply to it.", "The structure's stability wasn't tested in HSE06.", "The remaining notes are on the crystal's structure and ground state.", "Without a U, r²SCAN can turn an insulating oxide or halide with moments into a metal.", "r²SCAN can give a metal moments that are too large, or that the real one lacks, and can choose the wrong order."], "caution": "Some of these results are doubtful; see the notes after them.", "structure": {"cell": {"a": 4.432, "c": 8.77}, "sites": [["Al", "2a", 0, 0, 0], ["Cr", "2a", 0, 0, 0.3314], ["Rh", "2a", 0, 0, 0.6676], ["O", "4c", 0.19, 0.19, 0.1665], ["O", "4c", 0.1994, 0.1994, 0.8393], ["O", "4c", 0.1976, 0.1976, 0.4933]], "relaxed_in": "r²SCAN", "starting_structure": "a calculated one from the Alexandria database"}, "values": {"electronic_permittivity": null, "refractive_index": null, "principal_refractive_indices": null, "birefringence": null, "reflectance_below_the_gap": null, "electronic_polarisability_Å3_per_formula_unit": null, "electronic_permittivity_tensor": null, "born_charges_e": null}, "ground_state": {"method": "r²SCAN", "program": "dft", "energy_above_hull_meV_per_atom": 71, "magnetic_order": "ferrimagnetic"}, "notes_on_the_results": {"notes": ["The field's first k-mesh was too coarse, so HSE06's response is from a finer one.", "The numbers that follow are only as calculated, and are too unsure to count as results. The response to a field didn't converge with the k-points of our usual mesh, nor with those of a finer one. In HSE06 the least direct gap is under our limit of 0.3 eV, below which the response to a field may not be converged.", "Electronic permittivity ε∞, with the ions held: 22.28 in the plane of a and b and 25.05 along c, with a mean of 23.21. Well below the gap and above the vibrations, the mean gives a refractive index of 4.817, and the birefringence is 0.285, with the higher index for a field along c.", "Born charges in e, as means over directions: Al +4.12 (principal values +3.63, +3.65 and +5.08), Cr +6.98 (principal values +3.67, +7.64 and +9.63), Rh +12.44 (principal values +10.42, +11.32 and +15.57), O1 −5.30 (principal values −11.46, −2.48 and −1.97), O2 −3.75 (principal values −7.17, −2.04 and −2.04), O3 −2.71 (principal values −6.44, −2.25 and +0.56).", "The crystal has no gap in r²SCAN, and a separate run found one of 0.22 eV in HSE06.", "Where the gap without exact exchange is narrow or closed, as it is here, HSE06's electronic permittivity can be far off.", "The remaining notes are on the crystal's structure and ground state.", "The ground state leaves out spin–orbit coupling, which is strong on Rh, and can change or remove the moments, and with them the order and any gap."]}, "run_times": {"this_property": ["HSE06 single point (18 atoms, 75 k-points, spin-polarised): 69 s on 16 vCPUs (AMD EPYC).", "HSE06 DFPT permittivity and Born charges with their ground state, 2 runs (18 atoms, spin-polarised): 53 min (75 k-points, 1,568-point k-mesh for the field's response in a reduced basis, 18-point k-mesh for the exact exchange in that response) and 91 min (216 k-points) on 32 vCPUs (AMD EPYC).", "PBEsol+U single point, 12 runs (18 atoms, spin-polarised): from 6 s to 32 s (both of those: 36 k-points, light settings) on 4 vCPUs, summing to 3.3 min.", "PBEsol+U single point (18 atoms, 512 k-points, spin-polarised): 16 s on 16 vCPUs (AMD EPYC).", "PBEsol+U search for the lowest filling of the orbitals, 2 runs (18 atoms, 18 k-points, spin-polarised, light settings): 6 to 56 s each on 4 vCPUs (AMD EPYC).", "PBEsol+U single point with band energies, 5 runs (18 atoms, 512 k-points, spin-polarised): from 12 s (bands at 10 k-points) to 53 s (bands at 144 k-points) on 16 vCPUs, summing to 2.3 min.", "Together these used 78 vCPU-hours."]}}